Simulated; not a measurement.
{"film": "amorphous In–Ga oxide (In:Ga = 1:2)", "defect": "one H in an oxygen vacancy", "method": "Plane-wave PAW DFT in VASP 6.6.1, with the potentials In_d, Ga_d_GW, Zn, O and H, at 450 eV, in a periodic amorphous cell of about 72 metal atoms, made self-consistent at the one k-point (¼, ¼, ¼). Each run begins with a rough one in PBEsol, which in a charged cell gives a BRMIX warning, as it starts from neutral atoms. Every run is a single point at a structure that r²SCAN relaxed in our DFT code, in a cell that a learned potential had quenched. A defect's structure is a minimum from a search about one site. It needn't be the lowest there, nor its charge the stable one. The cell has one defect for about 100 O, and a uniform background cancels any charge. Its O are matched to the perfect film's by the least movement, which also names any vacant site, and a distance from the defect is from the nearest of that site and its H. r²SCAN and LAK are meta-GGAs, and HSE06 is a screened hybrid. A quadrupole coupling, as NMR sees it, is C_Q = eQV_zz/h, where V_zz is the largest principal value in size of the electric field gradient at the nucleus, with the atoms at rest and no spin. η is that tensor's asymmetry, from 0 to 1, and near 1 the sign of C_Q means little. Q is 2.85783 for ²H, −25.58 for ¹⁷O, 772 for ¹¹⁵In, 107 for ⁷¹Ga and 122 for ⁶⁷Zn, in mb (Pyykkö, Mol. Phys. 116, 1328, 2018), the last good to 8%. The cores are frozen, so their polarisation is left out. The atoms described are any H, any hydroxyl's O, the nearest metal to any H on metal and, where electrons are trapped, the nearby metal or pair of metals whose spheres gain most s electrons in r²SCAN. Beside an H, those must also match the metals that hold the electrons in our DFT code. If that leaves no O or no metal, the most changed one is added, which is that within 4 Å whose 1s level the defect moves most, up or down. In, Ga and Zn count as bonded to O within 2.65, 2.35 and 2.5 Å, and to H within 2.45, 2.2 and 2.25, and H to O within 1.3.", "film's_making": "The film is modelled by 8 cubic, periodic and stoichiometric cells of 180 atoms, with no surface and no hydrogen of their own. A learned potential cooled each from a melt, at 10 K/ps from 1,900 to 700 K, at no pressure. r²SCAN relaxed the cells to zero pressure, though a cube keeps a shear stress of about 1 GPa, and aged them: it put a vacancy (neutral, and +2) or a proton at each O, or a hydride beside each metal atom, relaxed, undid that and relaxed again, and kept any form that was over 0.04 eV lower with no O–O or metal–metal bond. A wider search can still find lower ones. A sputtered or ALD film isn't made so, and its structure may differ.", "known_errors": "Against PySCF's r²SCAN with all electrons in 11 small molecules, the gradients at In, Ga and Zn were on average 10 to 12% too small with the usual potentials, and 2 to 4% with semicore ones, which free the next s and p shells. With either they were about 4% too small at O, and 3% too large at H. In four cells of amorphous InGaZnO₄, semicore potentials raised In's by 10%, Ga's by 9% and Zn's by 4%. No value here is corrected for that. In five defects' cells with the usual potentials, a cutoff of 600 eV or four k-points moved an element's in r²SCAN by under 1% on average. No larger cell was tried, and no second code has repeated a film.", "lab_check": "Against seven measured couplings of Zn, Ga and O in crystalline oxides and hydroxides, r²SCAN's median miss was 20%, which misses our bar of 15%, LAK's 20% and HSE06's 18%. r²SCAN's were 20 to 26% too small at three Ga, 43% at the one Zn, and up to 17% too large at three O. With semicore potentials, which we tried afterwards, its median miss was 18%. We found none at In or H, or in a film.", "series": "Quadrupole couplings: single H atoms in oxygen vacancies in amorphous In–Ga oxide (In:Ga = 1:2)", "cell": {"name": "cell 6, site 92", "atoms_with_no_defect": "In24 Ga48 O108", "side_Å": 13.07, "film's_density_g/cm³": 5.82}, "charge": "−1", "hydrogen_is": "H on metal", "metals_about_the_vacant_site_in_the_perfect_film": "Ga2", "atoms_within_4_Å_of_the_defect_or_described_below,_by_their_numbers_in_this_cell,_xyz_in_Å": "the vacant site: 0.50 1.13 0.08; H 179: 0.00 0.00 0.00; Ga 36: -0.65 1.48 0.77; Ga 32: 1.16 2.68 -0.39; In 19: -0.74 -1.03 -1.46; O 121: 2.60 1.60 -0.81; Ga 25: 2.47 -0.36 -0.67; O 174: -0.08 -2.08 1.53; O 116: 1.25 -0.58 -2.22; O 118: -1.46 0.40 2.13; O 175: -2.44 -1.17 -0.35; O 143: 2.65 -0.16 1.22; O 146: -2.13 1.96 -0.26; O 176: 0.71 2.79 -2.35; O 125: -1.09 0.78 -2.65; In 4: -2.12 -1.58 1.77; O 165: -0.47 2.71 2.68; O 115: 2.45 2.67 2.08; In 18: 1.46 -1.20 2.62; O 153: -0.06 -3.11 -1.30; O 139: 2.52 -2.27 -0.56; In 17: -1.56 2.88 -2.20; Ga 33: 1.18 2.39 3.40; O 88: 1.80 4.49 -0.21; Ga 71: 3.60 1.24 1.95; In 12: 0.93 1.01 -3.54; O 94: 1.30 0.56 3.76", "about_this_form": ["Its H is bonded as at charge +1, and metals nearby trap the two further electrons. Except in Ga-rich films with no In, such forms nearly always lie over their site's form at +1 in HSE06, even with the Fermi level at the conduction edge."], "nuclei": [{"nucleus": "²H of atom 179", "is": "an H on metal", "neighbours_(and_how_many_O_each_metal_has)": "Ga at 1.79 Å (3 O), In at 1.94 Å (5 O); nearest O at 2.59 and 2.61 Å", "C_Q_MHz": {"r²SCAN": 0.047, "LAK": 0.048, "HSE06": 0.049}, "η": {"r²SCAN": 0.45, "LAK": 0.45, "HSE06": 0.45}}, {"nucleus": "¹⁷O of atom 118", "is": "the most changed O within 4 Å", "neighbours_(and_how_many_O_each_metal_has)": "Ga at 1.85 Å (5 O), Ga at 1.91 Å (3 O), In at 2.12 Å (6 O)", "from_the_defect_Å": 2.61, "in_the_perfect_film": "Ga at 1.82 Å (4 O), Ga at 1.83 Å (4 O), In at 2.12 Å (6 O)", "moved_from_there_Å": 0.26, "in_the_perfect_film_in_r²SCAN": {"C_Q_MHz": 5.19, "η": 0.28}, "C_Q_MHz": {"r²SCAN": 4.85, "LAK": 4.49, "HSE06": 5.13}, "η": {"r²SCAN": 0.38, "LAK": 0.42, "HSE06": 0.34}}, {"nucleus": "⁷¹Ga of atom 36", "is": "a metal with a share of the trapped electrons", "neighbours": "O at 1.86, 1.91 and 2.28 Å; H at 1.79 Å; nearest metal Ga at 2.47 Å", "from_the_defect_Å": 1.38, "in_the_perfect_film": "O at 1.79, 1.81, 1.82 and 1.93 Å; nearest metal Ga at 2.98 Å", "moved_from_there_Å": 0.42, "s_electrons_gained_in_r²SCAN": 0.06, "in_the_perfect_film_in_r²SCAN": {"C_Q_MHz": 24.6, "η": 0.47}, "C_Q_MHz": {"r²SCAN": -23.5, "LAK": -25.0, "HSE06": -24.8}, "η": {"r²SCAN": 0.89, "LAK": 0.84, "HSE06": 0.88}}, {"nucleus": "⁷¹Ga of atom 32", "is": "a metal with a share of the trapped electrons", "neighbours": "O at 1.85, 1.93 and 2.02 Å; nearest metal Ga at 2.47 Å", "from_the_defect_Å": 1.75, "in_the_perfect_film": "O at 1.81, 1.83, 1.86 and 1.92 Å; nearest metal Ga at 3.06 Å", "moved_from_there_Å": 0.28, "s_electrons_gained_in_r²SCAN": 0.13, "in_the_perfect_film_in_r²SCAN": {"C_Q_MHz": 19.9, "η": 0.83}, "C_Q_MHz": {"r²SCAN": -29.8, "LAK": -31.6, "HSE06": -30.8}, "η": {"r²SCAN": 0.93, "LAK": 0.89, "HSE06": 0.92}}], "other_atoms_within_4_Å": {"columns": "the atom (and its neighbours), its distance from the defect in Å, C_Q in MHz in the perfect film in r²SCAN, the same here in r²SCAN, LAK and HSE06, and η here in r²SCAN", "rows": ["In 19 (5 O and 1 H, was 5 O) 1.94 344 -208 -206 -218 0.79", "O 121 (Ga3) 2.33 3.13 4.38 4.14 4.52 0.50", "Ga 25 (5 O) 2.59 19.0 18.9 19.2 19.6 0.40", "O 174 (In3) 2.59 4.50 5.75 5.39 6.01 0.17", "O 116 (In3Ga) 2.61 3.52 3.45 3.36 3.52 0.56", "O 175 (In2Ga) 2.72 5.49 5.26 4.95 5.44 0.39", "O 143 (InGa2) 2.75 4.83 5.31 4.99 5.49 0.55", "O 146 (In2Ga) 2.77 5.56 5.10 4.76 5.31 0.59", "O 176 (In2Ga2) 2.96 -2.95 -2.98 -2.87 -2.97 0.98", "O 125 (In3Ga) 2.97 1.34 1.44 1.37 1.54 0.69", "In 4 (6 O) 3.18 104 115 115 121 0.68", "O 165 (Ga4, was Ga3) 3.19 5.57 -3.84 -3.70 -3.98 0.28", "O 115 (InGa2) 3.19 5.19 5.24 4.99 5.42 0.21", "In 18 (6 O) 3.23 175 242 239 253 0.37", "O 153 (In4) 3.37 -3.05 -3.01 -2.87 -3.19 0.89", "O 139 (In2Ga) 3.44 3.55 3.60 3.35 3.81 0.18", "In 17 (7 O) 3.54 -69 -74 -73 -76 0.42", "Ga 33 (4 O) 3.61 -12.2 14.3 14.4 14.8 0.54", "O 88 (InGa3) 3.62 -3.40 2.30 2.20 2.34 0.44", "Ga 71 (4 O) 3.63 21.2 20.5 20.5 21.0 0.34", "In 12 (5 O) 3.66 -228 -195 -195 -209 0.56", "O 94 (In2Ga) 3.81 5.46 5.27 4.88 5.52 0.06"]}, "run_times": ["r²SCAN ground state, with core levels and field gradients, in VASP, 2 runs (180 atoms): 742 to 861 s each on 16 vCPUs (AMD EPYC, Intel Xeon).", "LAK ground state, with core levels and field gradients, in VASP (180 atoms): 746 s on 16 vCPUs (Intel Xeon).", "HSE06 ground state, with core levels and field gradients, in VASP (180 atoms): 3,029 s on 16 vCPUs (Intel Xeon)."]}